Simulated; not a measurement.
{"formula": "C8H10N2O4", "space_group": "P-1", "property": "effective masses", "method": {"name": "r²SCAN+rVV10 without spin–orbit coupling or phonons, as the bare bands' conductivity masses, averaged over each edge's carriers at 300 K", "program": "The DFT code and BoltzTraP2 26.3.1"}, "notes": ["A carrier's mass is the harmonic mean over directions.", "The distance to the next band is the least at one k-point, among the states within 0.1 eV of the edge.", "A density-of-states mass gives the effective density of states at 300 K, and can lie under the conductivity mass where a band isn't parabolic.", "Values are capped at 50 mₑ. A heavier mass is only rough, and the interpolation's noise can make it far too light.", "Coordinates of k are in the reciprocal axes of the conventional cell.", "The remaining notes are on the crystal's structure and ground state.", "In a crystal of molecules, the gap in r²SCAN+rVV10 was typically 35 to 45% narrower than by G₀W₀ in our tests."], "structure": {"cell": {"a": 3.639, "b": 10.482, "c": 10.792, "alpha": 84.45, "beta": 89.34, "gamma": 84.74}, "sites": [["C", "2i", 0.0591, 0.3472, 0.2634], ["C", "2i", 0.0691, 0.2136, 0.2748], ["C", "2i", 0.0771, 0.8482, 0.6192], ["C", "2i", 0.0974, 0.5866, 0.64], ["C", "2i", 0.2295, 0.4128, 0.15], ["C", "2i", 0.2304, 0.6565, 0.5363], ["C", "2i", 0.2878, 0.0999, 0.8754], ["C", "2i", 0.3694, 0.1718, 0.7513], ["H", "2i", 0.0348, 0.5981, 0.1881], ["H", "2i", 0.0807, 0.9519, 0.6086], ["H", "2i", 0.1172, 0.4826, 0.6441], ["H", "2i", 0.1487, 0.0153, 0.8572], ["H", "2i", 0.1901, 0.1591, 0.202], ["H", "2i", 0.2129, 0.2302, 0.9938], ["H", "2i", 0.3214, 0.5839, 0.0584], ["H", "2i", 0.3506, 0.6105, 0.4576], ["H", "2i", 0.3607, 0.8506, 0.4053], ["H", "2i", 0.4454, 0.9356, 0.0827], ["O", "2i", 0.0643, 0.1722, 0.9545], ["O", "2i", 0.2671, 0.285, 0.7216], ["O", "2i", 0.4102, 0.3459, 0.0768], ["O", "2i", 0.4324, 0.9022, 0.3207], ["N", "2i", 0.193, 0.5402, 0.1338], ["N", "2i", 0.2213, 0.7846, 0.526]], "relaxed_in": "r²SCAN+rVV10", "starting_structure": "a measured one from the Crystallography Open Database"}, "values": {"electron_mass_mₑ": 5.9, "electron_masses_by_direction_mₑ": {"at 3° from c": 3.3, "at 4° from a": 6.3, "at 4° from the normal to the ac plane": 22}, "electron_density_of_states_mass_mₑ": 4.8, "effective_density_of_conduction_states_at_300_K_per_cm3": 2.7e+20, "conduction_bottom_at": "zone-boundary point k = (0.5, 0.5, 0)", "distance_to_the_next_conduction_band_eV": 0.06, "hole_mass_mₑ": 9.8, "hole_masses_by_direction_mₑ": {"at 6° from [11−1]": 5.7, "at 11° from [1−1−1]": 8.9, "at 22° from a": "over 50"}, "hole_density_of_states_mass_mₑ": 8.1, "effective_density_of_valence_states_at_300_K_per_cm3": 5.8e+20, "valence_top_at": "zone-boundary point k = (0, 0, 0.5)", "distance_to_the_next_valence_band_eV": 0.02}, "ground_state": {"method": "r²SCAN+rVV10", "program": "dft", "energy_above_hull_meV_per_atom": 181, "magnetic_order": "none"}, "notes_on_the_results": {"notes": ["Holes, whose edge lies at the zone-boundary point k = (0, 0, 0.5): 5.66 mₑ at 6° from [11−1], 8.87 at 11° from [1−1−1] and 64 at 22° from a, with a harmonic mean of 9.83. Their density-of-states mass, with all bands and valleys, is 8.12 mₑ. At the edge's own wavevector, the next band lies 0.20 eV lower. Among the states within 0.1 eV of the edge, that vertical distance falls to about 0.02 eV.", "The remaining notes are on the crystal's structure and ground state.", "Another structure of this formula, in space group Pbca, made of separate C₄H₅O₂N molecules, lies 42 meV per atom below the crystal."], "on_the_method": {"known_error": "We have no test on crystals of molecules or on bands as narrow as its electrons' and holes', whose masses depend strongly on the functional, and whose real carriers often hop as small polarons."}}, "run_times": {"this_property": ["r²SCAN+rVV10 single point with band energies, 5 runs (48 atoms, 28 k-points): from 11 s (bands at 67 k-points) to 20 s (bands at 320 k-points) on 16 vCPUs (AMD EPYC), summing to 74 s.", "BoltzTraP2, band interpolation and Boltzmann transport (48 atoms, 8 bands, 416 irreducible k-points): 7 s on 4 vCPUs (AMD EPYC).", "Together these used 20 vCPU-minutes."]}}